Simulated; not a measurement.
{"formula": "Ac6UO12", "space_group": "R-3", "property": "electric field gradients and quadrupole couplings", "method": {"name": "r²SCAN", "program": "dft", "known_error": "In our tests on 74 crystals, 83 quadrupole couplings of various elements lay typically 10% from the measured ones, and within 25% four times in five, though small ones can be far off."}, "notes": ["The gradients are for atoms at rest. Vzz is the tensor's principal value of largest size. A coupling is the size of eQVzz/h, for the isotope's tabulated quadrupole moment Q (Stone, IAEA, INDC(NDS)-0833, 2021). A site's number counts its element's sites in the structure's order. The gradients are calculated with harder PAW data than usual, which can change the gradients at elements other than U by about a tenth.", "Spin–orbit coupling is left out, which can move the gradients at and beside U. In our tests it moved some heavy elements' by next to nothing, and Bi's in Bi₂Se₃ by over half.", "The remaining notes are on the crystal's structure and ground state.", "Where empty 5f levels set the gap, that in r²SCAN can be far narrower than a hybrid functional's, and we haven't tested it against measurement.", "With spin–orbit coupling a gap in r²SCAN is usually too narrow, so it needn't be nearer the real one than the gap without."], "structure": {"cell": {"a": 10.814, "c": 10.315}, "sites": [["Ac", "18f", 0.0455, 0.2533, 0.6486], ["U", "3a", 0, 0, 0], ["O", "18f", 0.0376, 0.2269, 0.4041], ["O", "18f", 0.0403, 0.1842, 0.8957]], "relaxed_in": "r²SCAN", "starting_structure": "a calculated one from the Alexandria database"}, "values": {"sites": {"Ac": {"Vzz_1e21_V_per_m2": -37.4, "asymmetry": 0.69}, "U": {"Vzz_1e21_V_per_m2": 54.5, "asymmetry": 0.0, "Vzz_axis": "along c"}, "O1": {"Vzz_1e21_V_per_m2": 1.91, "asymmetry": 0.73, "isotope": "17O", "quadrupole_coupling_size_MHz": 1.18, "highest_NQR_line_MHz": 0.326}, "O2": {"Vzz_1e21_V_per_m2": 1.21, "asymmetry": 0.58, "isotope": "17O", "quadrupole_coupling_size_MHz": 0.746, "highest_NQR_line_MHz": 0.212}}}, "ground_state": {"method": "r²SCAN", "program": "dft", "energy_above_hull_meV_per_atom": 0, "magnetic_order": "none"}, "run_times": {"this_property": ["r²SCAN single point with electric field gradients (19 atoms, 128 k-points, 800 eV cutoff): 16 s on 16 vCPUs (Intel Xeon)."]}}